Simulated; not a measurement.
{"formula": "KTmMnTe3", "space_group": "Cmcm", "property": "Bader charges", "method": {"name": "r²SCAN+rVV10, with Bader's analysis of the density", "program": "our DFT code", "known_error": "In our tests on ten compounds of lanthanides with 4f in the core, our DFT code's charge on the lanthanide was 0.03 to 0.08 e higher than VASP's, and no other element's differed by more."}, "notes": ["A Bader charge is not an oxidation state: in a salt it's usually smaller, and in an alloy it also counts how the atoms share the space.", "Our own script averages the atoms' charges, and gives any maximum of the density on a bond between two like atoms of a non-metal or metalloid to those atoms.", "The values leave out spin–orbit coupling.", "The remaining notes are on the crystal's structure and ground state.", "Tm is calculated as trivalent, with its 4f electrons held in the core, so their moment and levels are left out. Its PAW file is pslibrary's, regenerated with an added f projector that was set by agreement with VASP.", "Tm's empty 4f level may really lie below the conduction band, and narrow the gap.", "Without a U, the gap in r²SCAN+rVV10 of a compound with moments on an open d shell can be several times too narrow.", "With spin–orbit coupling a gap in r²SCAN+rVV10 is usually too narrow, so it needn't be nearer the real one than the gap without.", "The ground state's values with spin–orbit coupling are our DFT code's without it, plus the changes that VASP finds in r²SCAN, since our DFT code can't add it with our PAW files that hold 4f electrons in the core.", "r²SCAN+rVV10 can choose the wrong magnetic order, or give one to a crystal that really has none."], "caution": "The crystal's structure or ground state is in some doubt; see the notes after the results.", "values": {"mean_charges_e": {"K": 0.82, "Tm": 1.79, "Mn": 0.87, "Te": -1.16}, "mean_basin_volumes_Å3": {"K": 22.4, "Tm": 16.4, "Mn": 15.7, "Te": 46.2}}, "structure": {"cell": {"a": 4.352, "b": 15.429, "c": 11.503}, "sites": [["K", "4c", 0, 0.2497, 0.25], ["Tm", "4a", 0, 0, 0], ["Mn", "4c", 0, 0.5365, 0.25], ["Te", "4c", 0, 0.9295, 0.25], ["Te", "8f", 0, 0.368, 0.5556]], "relaxed_in": "r²SCAN+rVV10", "starting_structure": "a calculated one from the Open Quantum Materials Database"}, "ground_state": {"method": "r²SCAN+rVV10", "program": "our DFT code", "energy_above_hull_meV_per_atom": 1, "magnetic_order_without_4f_moments": "antiferromagnetic"}, "notes_on_the_results": {"notes": ["The remaining notes are on the crystal's structure and ground state.", "The ground state's band edges weren't searched for again with spin–orbit coupling, so its gap with that may be too wide."]}, "run_times": {"this_property": ["Our DFT code, r²SCAN+rVV10 single point with Bader charges (24 atoms, 60 k-points, spin-polarised): 37 s on 16 vCPUs (AMD EPYC)."]}}